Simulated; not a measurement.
{"formula": "B4C", "space_group": "R-3m", "property": "the gap and the moments in a hybrid functional", "method": {"name": "a hybrid functional, starting from the crystal as relaxed in r²SCAN", "program": "dft", "settings": {"hybrid": "B3LYP"}, "run_in": "B3LYP", "as_run": ["The DFT code calculated the crystal as relaxed in r²SCAN, with no atom moved, in B3LYP, which has 20% exact exchange at every range, with parameters fitted to molecules."], "in_general": "Bands and any moments are made self-consistent in the hybrid from the ground state's magnetic order, with atoms held and without spin–orbit coupling. The less a crystal screens, the more exact exchange it needs. In our tests against 125 nonmagnetic solids' measured gaps, HSE06 was mostly nearer where PBE0 gave under 5 eV, which averaged 0.5 too wide. PBE0 was nearer above. Beyond 6.5 eV both fell short. The DFT code gives the levels and the moments, and our own scripts find the band edges among them.", "caveats": ["This is the ideal B₁₂(CCC) structure that was first published. Real boron carbide has mostly B₁₁C icosahedra and C–B–C chains, and a model of that is calculated apart."]}, "notes": ["The DFT code calculated the crystal as relaxed in r²SCAN, with no atom moved, in B3LYP, which has 20% exact exchange at every range, with parameters fitted to molecules."], "structure": {"cell": {"a": 5.632, "c": 12.076}, "sites": [["B", "18h", 0.1079, 0.8921, 0.3861], ["B", "18h", 0.166, 0.834, 0.1404], ["C", "3a", 0, 0, 0], ["C", "6c", 0, 0, 0.1098]], "relaxed_in": "r²SCAN", "starting_structure": "a calculated one from the Materials Project"}, "values": {"band_gap_by_B3LYP_in_eV": 3.0}, "notes_on_the_results": {"notes": ["Band gap (B3LYP): 3.00 eV, indirect, from a point near k = (0.33, 0, 0.29) to a point near k = (0.54, 0, 0.17). At their nearest, the two edges' k-points lie 0.28 Å⁻¹ apart. The least direct gap is 3.03 eV, at the zone-boundary point k = (0.5, 0, 0.5). r²SCAN's own gap is 1.79 eV, and its least direct gap is 1.83 eV. Here k is in the reciprocal axes of the conventional cell."]}, "run_times": {"this_calculation": ["B3LYP single point with band energies (15 atoms, 80 k-points, bands at 5 k-points): 59 s on 16 vCPUs (Intel Xeon)."]}}